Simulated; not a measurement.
{"formula": "Na2CaP2O7", "space_group": "P-1", "property": "Seebeck coefficient against doping and temperature", "of": {"carriers": "holes"}, "method": {"name": "Boltzmann equation at a constant relaxation time, on r²SCAN's bands with spin–orbit coupling", "program": "The DFT code and BoltzTraP2 26.3.1", "known_error": "In our only tests with gaps over 1 eV in r²SCAN, on three oxides and TiCoSb, whose gaps reach 2.2 eV, it fell short of all 14 measured coefficients, typically by a third. Our checks add no k-points between the lines that a note describes, so a value can occasionally be off by several times what they show, above all where many bands cross near an edge, as in a supercell."}, "notes": ["Each mass is that of one parabolic band with as many holes and the same conductivity or Seebeck coefficient.", "The values without an axis are for grains of all orientations side by side. In so low a symmetry the axes are the conductivity's principal ones, which are found anew at each doping and temperature.", "While one sign of carrier conducts, the coefficient depends on how the relaxation time changes with energy, and not on its length. The second set of values has scattering in proportion to the density of states, which in doped crystals missed measurements by more, nearly always falling short, and sometimes had the wrong sign.", "Doping only moves the Fermi level in the static crystal's bands, which is crude at 10²¹ per cm³. Phonon drag and polarons are left out, and whether the crystal can be so doped or so heated isn't calculated.", "The remaining notes are on the crystal's structure and ground state.", "The gap in r²SCAN is typically 20 to 30% too narrow, by our tests."], "caution": "Some of these results are doubtful; see the notes after them.", "values": {"net_doping_per_cm3": [1e+18, 1e+19, 1e+20, 1e+21], "seebeck_coefficient_microvolt_per_K": {"300 K": [826, 627, 429, 229], "600 K": [866, 667, 469, 269], "900 K": [889, 691, 492, 293]}, "seebeck_coefficient_with_scattering_by_density_of_states_microvolt_per_K": {"300 K": [821, 622, 424, 228], "600 K": [877, 679, 481, 282], "900 K": [905, 706, 508, 309]}, "seebeck_coefficient_by_axis_microvolt_per_K": {"best conducting": {"300 K": [821, 622, 424, 223], "600 K": [859, 661, 462, 262], "900 K": [884, 686, 487, 288]}, "second": {"300 K": [843, 645, 446, 245], "600 K": [876, 678, 479, 280], "900 K": [893, 694, 496, 296]}, "third": {"300 K": [820, 621, 423, 225], "600 K": [879, 681, 482, 284], "900 K": [909, 710, 512, 313]}}, "conductivity_over_relaxation_time_1e18_per_ohm_m_s": {"300 K": [0.0014, 0.014, 0.14, 1.3], "600 K": [0.00094, 0.0094, 0.093, 0.9], "900 K": [0.00073, 0.0073, 0.072, 0.7]}, "conductivity_over_relaxation_time_by_axis_1e18_per_ohm_m_s": {"best conducting": {"300 K": [0.0028, 0.028, 0.28, 2.6], "600 K": [0.0018, 0.018, 0.18, 1.7], "900 K": [0.0014, 0.014, 0.14, 1.3]}, "second": {"300 K": [0.00093, 0.0093, 0.092, 0.91], "600 K": [0.0007, 0.007, 0.07, 0.68], "900 K": [0.00056, 0.0056, 0.056, 0.55]}, "third": {"300 K": [0.00044, 0.0044, 0.044, 0.41], "600 K": [0.00031, 0.0031, 0.031, 0.3], "900 K": [0.00026, 0.0026, 0.026, 0.25]}}, "fermi_level_below_the_valence_band_top_eV": {"300 K": [-0.2, -0.14, -0.08, -0.02], "600 K": [-0.44, -0.33, -0.21, -0.08], "900 K": [-0.7, -0.52, -0.34, -0.16]}, "conductivity_mass_in_electron_masses": {"300 K": [20, 20, 20, 21], "600 K": [30, 30, 30, 31], "900 K": [39, 39, 39, 40]}, "seebeck_mass_in_electron_masses": {"300 K": [13, 13, 13, 12], "600 K": [8.9, 8.9, 8.9, 8.6], "900 K": [7.1, 7.1, 7.1, 6.9]}, "highest_power_factor_over_relaxation_time_1e10_W_per_m_K2_s": {"300 K": 6.9, "600 K": 6.5, "900 K": 6.0}, "doping_at_that_power_factor_per_cm3": {"300 K": 1e+21, "600 K": 1e+21, "900 K": 1e+21}, "seebeck_coefficient_at_that_power_factor_microvolt_per_K": {"300 K": 229, "600 K": 269, "900 K": 293}, "gap_of_these_bands_eV": 5.81}, "structure": {"cell": {"a": 5.393, "b": 7.084, "c": 8.847, "alpha": 68.86, "beta": 89.38, "gamma": 89.13}, "sites": [["Na", "2i", 0.2366, 0.3695, 0.0524], ["Na", "2i", 0.27, 0.2948, 0.4844], ["Ca", "2i", 0.2339, 0.7499, 0.2172], ["P", "2i", 0.2474, 0.6179, 0.6727], ["P", "2i", 0.2914, 0.9286, 0.8102], ["O", "2i", 0.0113, 0.4473, 0.2618], ["O", "2i", 0.1592, 0.1323, 0.7488], ["O", "2i", 0.1656, 0.7695, 0.9535], ["O", "2i", 0.2722, 0.8531, 0.6563], ["O", "2i", 0.2825, 0.6294, 0.4989], ["O", "2i", 0.4329, 0.0546, 0.1639], ["O", "2i", 0.4554, 0.5021, 0.7845]], "relaxed_in": "r²SCAN", "starting_structure": "a measured one from the Crystallography Open Database"}, "ground_state": {"method": "r²SCAN", "program": "dft", "energy_above_hull_meV_per_atom": 1, "magnetic_order": "none"}, "notes_on_the_results": {"notes": ["The holes are so heavy that they may hop rather than move in bands, which the calculation assumes.", "The bands have a gap of 5.81 eV, against a gap of 5.81 eV without spin–orbit coupling.", "Within 0.3 eV of their top, the valence bands have maxima at the zone-boundary point k = (0.5, 0.5, 0.5) (one valley), at the zone-boundary point k = (0.5, 0, 0.5) (one valley, 0.01 eV lower), at a point near k = (−0.04, 0.27, 0.23) (2 valleys, 0.08 eV lower), at the zone-boundary point k = (0, 0, 0.5) (one valley, 0.12 eV lower) and further off at other points. Here k is in the reciprocal axes of the conventional cell. Valleys with a barrier of under 15 meV between them count as one. Where two bands cross, the interpolation can make the crossing look like a valley.", "The sums count the calculated bands' states within 1.2 eV of the band edges, with BoltzTraP2's limit on the Fermi function's argument (fd._FD_XMAX) set to 60. For the second set, our script finds the mean squared velocity at each energy in bins of 0.005 meV, on up to eight randomly shifted k-meshes.", "BoltzTraP2 interpolated the bands from 770 k-points that symmetry leaves distinct, and misses further points near the edges by about 1 meV. The crystal's lattice planes lie up to 8.3 Å apart, so each k-point near a band edge was put on a line of 16 across the zone, at right angles to those planes. As a check, the sums were repeated with lines of half as many, and with a Fourier series that is smoother from one line to the next, each time with other random shifts. That changes the given tables of Seebeck coefficients and conductivities by 3% or less, with a coefficient's size taken as at least 86 μV/K and at most 500.", "The highest power factor is sought among the dopings of 10¹⁷ to 10²¹ per cm³ that give the coefficient the carriers' own sign, and leave the Fermi level within 0.5 eV of the gap. At 300, 600 and 900 K it is still rising at one of those limits."]}, "run_times": {"this_property": ["r²SCAN+SOC single point with band energies, 3 runs (24 atoms, 36 k-points): from 61 s (bands at 53 k-points) to 2.2 min (bands at 111 k-points) on 16 vCPUs (Intel Xeon), summing to 4.9 min.", "r²SCAN+SOC single point with band energies, 3 runs (24 atoms, 36 k-points): from 2.0 min (bands at 193 k-points) to 3.5 min (bands at 192 k-points) on 16 vCPUs (Intel Xeon), summing to 7.5 min.", "BoltzTraP2, band interpolation and Boltzmann transport, 3 runs (24 atoms, 15 bands): from 49 s to 53 s (both of those: 770 irreducible k-points) on 4 vCPUs (AMD EPYC), summing to 2.5 min.", "BoltzTraP2, band interpolation and search for valleys (24 atoms, 15 bands, 198 irreducible k-points): 5 s on 4 vCPUs (AMD EPYC).", "Together these used 3.5 vCPU-hours."]}}